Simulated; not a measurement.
{"formula": "RaHAt", "space_group": "P4/nmm", "property": "band gap", "method": {"name": "HSE06, without phonons or spin–orbit coupling, but for the values that name the coupling", "program": "dft", "known_error": "We have no test against measurement on compounds of At, and in our tests on ten ionic halides to which it gave 4 to 6 eV, HSE06 was 1.1 to 2.6 eV narrower than the measured band gap."}, "notes": ["The change that spin–orbit coupling makes to the gap is from HSE06 made self-consistent with it.", "The remaining notes are on the crystal's structure and ground state.", "Nearly all the compounds of At and Ra from which the hull is built are copies of like elements' compounds, so a missing competing phase is likelier than usual.", "Spin–orbit coupling, left out unless a result names it, is strong in At. In our r²SCAN tests it raised four astatides' formation energies by 0.2 eV per At atom, lowered KAtF₄'s by as much, and narrowed the astatides' gaps by up to 0.9 eV."], "values": {"band_gap_eV": 3.66, "gap_type": "direct", "valence_top_at": "Z", "conduction_bottom_at": "Z", "least_direct_gap_eV": 3.66, "band_gap_with_spin_orbit_eV": 3.06, "least_direct_gap_with_spin_orbit_eV": 3.06}, "structure": {"origin_choice": 2, "cell": {"a": 4.925, "c": 7.991}, "sites": [["Ra", "2c", 0.25, 0.25, 0.1682], ["H", "2a", 0.75, 0.25, 0], ["At", "2c", 0.25, 0.25, 0.6574]], "relaxed_in": "r²SCAN+rVV10", "starting_structure": "a guess, made by putting other elements into another crystal's structure, with its cell estimated from like compounds, by learned potentials and a fit to DFT's volumes"}, "ground_state": {"method": "r²SCAN+rVV10", "program": "dft", "energy_above_hull_meV_per_atom": 0, "band_gap_eV": 3.22, "band_gap_with_spin_orbit_eV": 2.69, "magnetic_order": "none"}, "notes_on_the_results": {"notes": ["The conduction bands are as low at M, to within 0.01 eV."]}, "run_times": {"this_property": ["HSE06 single point with band energies (6 atoms, 32 k-points, bands at 3 k-points): 23 s on 16 vCPUs (Intel Xeon).", "HSE06 single point (6 atoms, 32 k-points): 18 s on 16 vCPUs (Intel Xeon).", "HSE06+SOC single point (6 atoms, 32 k-points): 3.4 min on 32 vCPUs (Intel Xeon).", "Together these used 2.0 vCPU-hours."]}}